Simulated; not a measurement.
{"formula": "Zr2Au3", "space_group": "P4/nmm", "property": "relaxed structure and formation energy", "method": {"name": "r²SCAN", "program": "our DFT code", "known_error": "On alloys and other crystals with few anions or none in our tests, it missed measured formation enthalpies by 0.05 eV per atom and volumes by 1.5% on average. Its competing phases and elements may have used any of our builds. Put on one zero, their energies agreed within 0.13 meV per atom in nine of ten, but about one magnetic run in fifty ended in another state."}, "notes": ["A learned potential took the relaxation's first steps, and DFT finished it. No distortion of lower symmetry was looked for, except any that an order of spins or orbitals brings, so the crystal may be unstable against one.", "The values with spin–orbit coupling rest on a further run, with no atom moved and the spins started along c. All the others leave it out. In our tests on six compounds, our DFT code and VASP differed by 0.01 eV per atom on average in the coupling's effect on the formation energy.", "The hull is built from a list of measured and predicted phases of these elements, in the same method. Most of those were relaxed by a learned potential and then loosely by DFT, which in a few left the potential's cell as it was.", "In our tests the cohesive energies of 22 transition metals missed by 0.4 eV per atom on average, and a compound carries its elements' errors in proportion.", "The states at the Fermi level are averaged over about 0.1 eV.", "A label such as Zr1 counts that element's sites, in the structure's order.", "The formation energy is relative to ω-Zr (lower in r²SCAN than its usual form) and fcc Au.", "Our list of phases has no other structure of this formula, so none was compared."], "caution": "Some of these results are doubtful; see the notes after them.", "values": {"formation_energy_eV_per_atom": -0.629, "energy_above_hull_meV_per_atom": 20, "cohesive_energy_eV_per_atom": 4.96, "band_gap_eV": 0.0, "states_at_fermi_level_per_eV_per_atom": 0.41, "unenhanced_sommerfeld_coefficient_mJ_per_K2_per_mol_of_atoms": 0.96, "density_g_per_cm3": 13.36, "volume_Å3_per_atom": 19.22, "magnetic_order": "ferromagnetic", "kind_of_order_is_decided_in_this_method": false, "net_moment_μB_per_formula_unit": 0.25, "formation_energy_with_spin_orbit_eV_per_atom": -0.656, "band_gap_with_spin_orbit_eV": 0.0, "states_at_fermi_level_with_spin_orbit_per_eV_per_atom": 0.43, "dimensions_of_bonding": 3, "is_polar": false, "nearest_neighbours_Å": {"Zr–Au": 2.89, "Au–Au": 2.9}, "neighbours": {"Zr1": "6 Au (4 at 2.89, 1 at 2.96 and 1 at 3.33 Å) and 8 Zr (4 at 3.16 and 4 at 3.56 Å)", "Zr2": "10 Au at 2.91 to 2.99 Å and 4 Zr at 3.56 Å", "Au1": "5 Zr (4 at 2.91 and 1 at 2.96 Å) and 5 Au at 2.95 Å", "Au2": "5 Au (4 at 2.90 and 1 at 2.95 Å) and 5 Zr (4 at 2.93 and 1 at 2.94 Å)", "Au3": "6 Zr (4 at 2.89, 1 at 2.99 and 1 at 3.33 Å) and 4 Au at 2.95 Å"}, "lowest_mixture_of_other_formulas": [{"formula": "Zr7Au10", "space_group": "Cmce", "share_of_atoms": 0.85, "formation_energy_eV_per_atom": -0.652, "structure_is_by_analogy": true}, {"formula": "ZrAu2", "space_group": "I4/mmm", "share_of_atoms": 0.15, "formation_energy_eV_per_atom": -0.637, "structure_is_from": "the Materials Project"}], "energy_above_that_mixture_meV_per_atom": 20}, "structure": {"origin_choice": 2, "cell": {"a": 3.56, "c": 15.168}, "sites": [["Zr", "2c", 0.25, 0.25, 0.0629], ["Zr", "2c", 0.25, 0.25, 0.6464], ["Au", "2c", 0.25, 0.25, 0.258], ["Au", "2c", 0.25, 0.25, 0.4526], ["Au", "2c", 0.25, 0.25, 0.8432]], "relaxed_in": "r²SCAN", "before_relaxation": {"source": "a calculated one, made by putting other elements into a structure from the Materials Project or the Crystallography Open Database and relaxing it with the learned potential PET-OMat", "space_group": "P4/nmm", "origin_choice": 2, "cell": {"a": 3.57, "c": 15.269}, "sites": [["Zr", "2c", 0.25, 0.25, 0.062], ["Zr", "2c", 0.25, 0.25, 0.6468], ["Au", "2c", 0.25, 0.25, 0.2575], ["Au", "2c", 0.25, 0.25, 0.4517], ["Au", "2c", 0.25, 0.25, 0.8435]]}}, "notes_on_the_results": {"notes": ["The magnetic order is undecided, since the lowest states are too close to rank with confidence. DFT often gives a metal weak moments that the real one lacks, so this one's may not be real."]}, "run_times": {"relaxation_and_ground_state": ["Our DFT code, r²SCAN single point, 9 runs (10 atoms): from 9 s (200 k-points, light settings) to 26 s (196 k-points, spin-polarised, light settings) on 4 vCPUs (AMD EPYC), summing to 2.5 min.", "Our DFT code, r²SCAN single point, 5 runs (spin-polarised): from 15 s (10 atoms, 484 k-points) to 36 s (20 atoms, 100 k-points, light settings) on 16 vCPUs (AMD EPYC), summing to 2.0 min.", "Our DFT code, r²SCAN relaxation, 3 runs (10 atoms, 5 steps): from 8 s (256 k-points) to 33 s (484 k-points, spin-polarised) on 16 vCPUs (AMD EPYC), summing to 58 s.", "Our DFT code, r²SCAN single point with band energies (10 atoms, 484 k-points, bands at 123 k-points, spin-polarised): 19 s on 16 vCPUs (AMD EPYC).", "Our DFT code, r²SCAN single point with density of states (10 atoms, 98 k-points, 784-point k-mesh for the density of states, spin-polarised): 14 s on 16 vCPUs (AMD EPYC).", "Our DFT code, r²SCAN+SOC single point with density of states (10 atoms, 98 k-points, 784-point k-mesh for the density of states): 36 s on 16 vCPUs (AMD EPYC).", "Together these used 75 vCPU-minutes."]}}